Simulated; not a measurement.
{"formula": "K4ZnAs2", "space_group": "R-3m", "property": "relaxed structure and formation energy", "method": {"name": "r²SCAN+rVV10", "program": "dft", "known_error": "On compounds with a large volume per atom in our tests, it missed measured formation enthalpies by 0.06 eV per atom and volumes by 1.7% on average. Its competing phases and elements may have used one too. Put on one zero, their energies agreed within 0.13 meV per atom in nine of ten, but about one magnetic run in fifty ended in another state."}, "notes": ["A learned potential took the relaxation's first steps, and DFT finished it. No distortion of lower symmetry was looked for, except any that an order of spins or orbitals brings, so the crystal may be unstable against one.", "The hull is built from a list of measured and predicted phases of these elements, in the same method. Most of those were relaxed by a learned potential and then loosely by DFT, which in a few left the potential's cell as it was.", "A label such as K1 counts that element's sites, in the structure's order.", "The formation energy is relative to bcc K, hcp Zn and grey As.", "The gap in r²SCAN+rVV10 is typically 20 to 30% too narrow, by our tests."], "structure": {"cell": {"a": 5.69, "c": 26.706}, "sites": [["K", "6c", 0, 0, 0.2085], ["K", "6c", 0, 0, 0.3829], ["Zn", "3a", 0, 0, 0], ["As", "6c", 0, 0, 0.0854]], "relaxed_in": "r²SCAN+rVV10", "before_relaxation": {"source": "a measured one from the Crystallography Open Database", "space_group": "R-3m", "cell": {"a": 5.753, "c": 26.866}, "sites": [["K", "6c", 0, 0, 0.2088], ["K", "6c", 0, 0, 0.3848], ["Zn", "3a", 0, 0, 0], ["As", "6c", 0, 0, 0.0854]]}}, "values": {"formation_energy_eV_per_atom": -0.571, "energy_above_hull_meV_per_atom": 0, "cohesive_energy_eV_per_atom": 2.21, "band_gap_eV": 1.11, "gap_is_direct": false, "least_direct_gap_eV": 1.17, "density_g_per_cm3": 2.47, "volume_Å3_per_atom": 35.65, "magnetic_order": "none", "dimensions_of_bonding": 3, "is_polar": false, "nearest_neighbours_Å": {"Zn–As": 2.28, "K–As": 3.29}, "neighbours": {"K1": "4 As (1 at 3.29 and 3 at 3.45 Å) [KAs₄ tetrahedron]", "K2": "3 As at 3.42 Å [KAs₃, with angles of 112°]", "Zn": "2 As at 2.28 Å (180° apart)", "As": "1 Zn at 2.28 Å and 7 K (1 at 3.29, 3 at 3.42 and 3 at 3.45 Å) [AsZnK₇ cube]"}, "shortest_distances_of_other_pairs_Å": {"K–Zn": 3.54, "K–K": 3.85}, "lowest_mixture_of_other_formulas": [{"formula": "K3As", "space_group": "P6_3/mmc", "share_of_atoms": 0.571, "formation_energy_eV_per_atom": -0.468, "structure_is_from": "the Materials Project"}, {"formula": "KZnAs", "space_group": "P6_3/mmc", "share_of_atoms": 0.429, "formation_energy_eV_per_atom": -0.592, "structure_is_from": "the Materials Project"}], "energy_above_that_mixture_meV_per_atom": -50}, "measured": ["Measured at 295 K: a = 5.753 Å and c = 26.866 Å (Prots et al., Zeitschrift für Kristallographie - New Crystal Structures 222, 163, 2007; COD 8102969). The relaxed volume is 2.8% smaller. In the measured cell, the relaxed fractional coordinates put every atom within 0.06 Å of its measured place.", "Measured: volume 36.67 Å³/atom (293 K, diffraction)."], "notes_on_the_results": {"notes": ["Another structure of this formula, one built by analogy with a form of K₄ZnBi₂, in space group C222_1, lies 2 meV per atom above the crystal, which counts as a tie, and its volume is about 8% smaller.", "The relaxed crystal is itself among the listed phases, one from the Materials Project, and the Materials Project or the COD lists a sample in its space group.", "No moments survive from a start with parallel spins.", "The band gap is indirect, from the zone-boundary point k = (0, 0.5, 1) to Γ. The least direct gap lies at Γ. Here k is in the reciprocal axes of the conventional cell."]}, "run_times": {"relaxation_and_ground_state": ["r²SCAN+rVV10 single point (7 atoms, 32 k-points, spin-polarised): 9 s on 4 vCPUs (AMD EPYC).", "r²SCAN+rVV10 relaxation (7 atoms, 32 k-points, 5 steps): 7 s on 4 vCPUs (AMD EPYC).", "r²SCAN+rVV10 relaxation (7 atoms, 196 k-points, 3 steps): 7 s on 16 vCPUs (AMD EPYC).", "r²SCAN+rVV10 single point with band energies, 3 runs (7 atoms, 32 k-points): from 6 s (bands at 12 k-points) to 8 s (bands at 47 k-points) on 4 vCPUs (AMD EPYC), summing to 21 s.", "Together these used 4.3 vCPU-minutes."]}}